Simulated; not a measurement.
{"formula": "C8H7KO2S", "space_group": "P2_1/c", "property": "relaxed structure and formation energy", "method": {"name": "r²SCAN+rVV10", "program": "dft", "known_error": "On molecular and organic crystals with hydrogen in our tests, none with a Hubbard U, it put 14 formation energies 0.1 eV per atom below their measured enthalpies, and made volumes 5% too small, on average. Its competing phases and elements may have used any of our builds. Put on one zero, their energies agreed within 0.13 meV per atom in nine of ten, but about one magnetic run in fifty ended in another state."}, "notes": ["The hull is built from a list of measured and predicted phases of these elements, in the same method. Most of those were relaxed by a learned potential and then loosely by DFT, which in a few left the potential's cell as it was.", "The formation energy leaves out zero-point energy, which matters with so much hydrogen.", "An organic compound can lie far above the hull and still keep, since its bonds change only over high barriers.", "The groups are judged by their atoms' distances, and leave out bonds to metals.", "A label such as H1 counts that element's sites, in the structure's order.", "The formation energy is relative to bcc K, H₂ molecules, graphite, O₂ molecules and orthorhombic S₈.", "Our list of phases has no other structure of this formula, so none was compared.", "The gap in r²SCAN+rVV10 is typically 20 to 30% too narrow, by our tests."], "structure": {"cell": {"a": 14.976, "b": 6.944, "c": 8.187, "beta": 99.66}, "sites": [["K", "4e", 0.0609, 0.1117, 0.3023], ["H", "4e", 0.2411, 0.1126, 0.1519], ["H", "4e", 0.2604, 0.6414, 0.42], ["H", "4e", 0.3334, 0.5395, 0.7331], ["H", "4e", 0.3361, 0.2119, 0.2863], ["H", "4e", 0.4288, 0.6117, 0.4808], ["H", "4e", 0.4285, 0.0721, 0.4807], ["H", "4e", 0.5116, 0.504, 0.2582], ["C", "4e", 0.1495, 0.5791, 0.1306], ["C", "4e", 0.2508, 0.5606, 0.1667], ["C", "4e", 0.2933, 0.0852, 0.2587], ["C", "4e", 0.2983, 0.5967, 0.3246], ["C", "4e", 0.2979, 0.0017, 0.5421], ["C", "4e", 0.3923, 0.5782, 0.3583], ["C", "4e", 0.3918, 0.0221, 0.5756], ["C", "4e", 0.4385, 0.5195, 0.2335], ["O", "4e", 0.1034, 0.0613, 0.6615], ["O", "4e", 0.2465, 0.0426, 0.3929], ["S", "4e", 0.1057, 0.7093, 0.5422]], "relaxed_in": "r²SCAN+rVV10", "before_relaxation": {"source": "a measured one from the Crystallography Open Database", "space_group": "P2_1/c", "cell": {"a": 15.144, "b": 7.126, "c": 8.401, "beta": 98.87}, "sites": [["K", "4e", 0.063, 0.1064, 0.3002], ["H", "4e", 0.243, 0.098, 0.169], ["H", "4e", 0.261, 0.626, 0.406], ["H", "4e", 0.33, 0.528, 0.757], ["H", "4e", 0.333, 0.192, 0.298], ["H", "4e", 0.417, 0.6, 0.464], ["H", "4e", 0.418, 0.058, 0.519], ["H", "4e", 0.495, 0.506, 0.256], ["C", "4e", 0.1479, 0.5744, 0.1378], ["C", "4e", 0.2484, 0.556, 0.1721], ["C", "4e", 0.2928, 0.0795, 0.2725], ["C", "4e", 0.2942, 0.5923, 0.3253], ["C", "4e", 0.2966, 0.0026, 0.5521], ["C", "4e", 0.3864, 0.5743, 0.3573], ["C", "4e", 0.3885, 0.0221, 0.5855], ["C", "4e", 0.4329, 0.5181, 0.2377], ["O", "4e", 0.1032, 0.0613, 0.6703], ["O", "4e", 0.2464, 0.0423, 0.4052], ["S", "4e", 0.1046, 0.7217, 0.5517]]}}, "values": {"formation_energy_eV_per_atom": -0.318, "energy_above_hull_meV_per_atom": 198, "cohesive_energy_eV_per_atom": 4.93, "band_gap_eV": 3.41, "gap_is_direct": false, "least_direct_gap_eV": 3.44, "density_g_per_cm3": 1.63, "volume_Å3_per_atom": 11.04, "magnetic_order": "none", "covalent_groups_of_non_metals_per_formula_unit": {"C8H7O2S": 1}, "dimensions_of_bonding": 2, "is_polar": false, "nearest_neighbours_Å": {"H–C": 1.08, "C–O": 1.24, "C–C": 1.39, "C–S": 1.72, "K–O": 2.67}, "neighbours": {"K": "4 O at 2.67 to 2.92 Å and 4 S (2 at 3.23, 1 at 3.42 and 1 at 3.50 Å)", "H1, H2, H3, H4, H5, H6 and H7": "1 C at 1.08 to 1.09 Å", "C1": "1 O at 1.24 Å, 1 C at 1.50 Å (O–C–C 118°) and 1 S at 1.72 Å", "C2": "3 C (1 at 1.39, 1 at 1.40 and 1 at 1.50 Å)", "C3": "3 H at 1.09 Å and 1 O at 1.43 Å", "C4, C6, C7 and C8": "1 H at 1.08 to 1.09 Å and 2 C at 1.39 Å (C–C–C 120 to 121°)", "C5": "1 O at 1.36 Å and 2 C at 1.39 and 1.40 Å", "O1": "1 C at 1.24 Å and 3 K (1 at 2.67, 1 at 2.80 and 1 at 2.92 Å)", "O2": "2 C at 1.36 and 1.43 Å (117° apart) and 1 K at 2.79 Å", "S": "1 C at 1.72 Å and 4 K (2 at 3.23, 1 at 3.42 and 1 at 3.50 Å)"}, "shortest_distances_of_other_pairs_Å": {"K–C": 3.09, "K–K": 3.95}, "lowest_mixture_of_other_formulas": [{"formula": "C", "share_of_atoms": 0.395}, {"formula": "H2O", "space_group": "R-3", "share_of_atoms": 0.316, "formation_energy_eV_per_atom": -1.067, "structure_is_from": "the Materials Project"}, {"formula": "KSH", "space_group": "P2_1/m", "share_of_atoms": 0.158, "formation_energy_eV_per_atom": -0.92, "structure_is_from": "the Materials Project"}, {"formula": "CH4", "space_group": "I-43m", "share_of_atoms": 0.132, "formation_energy_eV_per_atom": -0.258, "structure_is_from": "the Materials Project"}], "energy_above_that_mixture_meV_per_atom": 198}, "measured": ["Measured at 296 K: a = 15.144 Å, b = 7.126 Å, c = 8.401 Å and β = 98.87° (Inorganic Chemistry, 1999; COD 4321763). The relaxed volume is 6.3% smaller. In the measured cell, the relaxed fractional coordinates put every atom but H within 0.13 Å of its measured place, and every H within 0.40 Å. A measured place of H is often rough, above all where it was found with X-rays, which hardly see H and put it too near the atom that it is bonded to."], "notes_on_the_results": {"notes": ["DFT reaches this structure both by itself and after a learned potential has taken the relaxation's first steps. No distortion of lower symmetry was looked for, except any that an order of spins or orbitals brings, so the crystal may be unstable against one.", "Its volume ends 6% smaller than in the measured structure from which it began. The calculation leaves out thermal and zero-point expansion.", "The strongest bonds, judged by their lengths, form layers, and the shortest contact between those is H–H at 2.32 Å. Between atoms other than H it is C–C at 3.67 Å.", "No moments survive from a start with parallel spins.", "The band gap is indirect, from Γ to a point near k = (0.37, 0, −0.29). At their nearest, the two edges' k-points lie 0.25 Å⁻¹ apart. The least direct gap lies at a point near k = (0.37, 0, −0.13). Here k is in the reciprocal axes of the conventional cell."]}, "run_times": {"relaxation_and_ground_state": ["The learned potential PET-MAD, first guess at the structure, which DFT may not use (76 atoms): 36 s on 4 vCPUs (AMD EPYC).", "r²SCAN+rVV10 single point, 2 runs (76 atoms, 12 k-points, spin-polarised): 16 to 23 s each on 16 vCPUs (AMD EPYC).", "r²SCAN+rVV10 relaxation, 4 runs (76 atoms): from 18 s (8 k-points, 5 steps) to 36 s (12 k-points, 12 steps) on 16 vCPUs (AMD EPYC), summing to 1.7 min.", "r²SCAN+rVV10 single point with band energies, 3 runs (76 atoms, 12 k-points): from 14 s (bands at 11 k-points) to 32 s (bands at 44 k-points) on 16 vCPUs (AMD EPYC), summing to 72 s.", "Together these used 59 vCPU-minutes."]}}